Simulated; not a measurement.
{"formula": "SnSb2Te4", "space_group": "R-3m", "property": "Seebeck coefficient against doping and temperature", "of": {"carriers": "electrons"}, "method": {"name": "Boltzmann equation at a constant relaxation time, on HSE06's bands with spin–orbit coupling, as our own script fitted them to its levels and r²SCAN's", "program": "The DFT code and BoltzTraP2 26.3.1", "known_error": "In our tests on five undoped semimetals at 300 K, it had the wrong sign in two, and missed the measured coefficients by 8 to 79 μV/K, while it gave another, Fe₂VAl, a false gap of about 1 eV. In later tests with the DFT code on ScAs and WSi₂, whose bands overlap by over 1 eV, it had the right signs, and missed their small coefficients by up to 7 μV/K. In our tests on 16 doped crystals with gaps under 1 eV in r²SCAN, it missed 66 measured coefficients by 20 μV/K in the median, and nine in ten by under 70."}, "notes": ["BoltzTraP2 interpolated the bands from 338 k-points that symmetry leaves distinct, and misses further points near the edges by about 6 meV.", "Each mass is that of one parabolic band with as many electrons and the same conductivity or Seebeck coefficient. Those are of the electrons alone, and count the undoped crystal's own among them.", "The values without an axis are for grains of all orientations side by side.", "While one sign of carrier conducts, the coefficient depends on how the relaxation time changes with energy, and not on its length. The second set of values has scattering in proportion to the density of states, which in doped crystals missed measurements by more, nearly always falling short, and sometimes had the wrong sign.", "Doping only moves the Fermi level in the static crystal's bands, which is crude at 10²¹ per cm³. Phonon drag and polarons are left out, and whether the crystal can be so doped or so heated isn't calculated.", "The remaining notes are on the crystal's structure and ground state.", "Without spin–orbit coupling, a narrow gap in r²SCAN+rVV10 of a compound of Sb, Te, Hg or Tl can be too wide as well as too narrow.", "With spin–orbit coupling a gap in r²SCAN+rVV10 is usually too narrow, so it needn't be nearer the real one than the gap without."], "caution": "Some of these results are doubtful; see the notes after them.", "structure": {"cell": {"a": 4.337, "c": 41.917}, "sites": [["Sn", "3a", 0, 0, 0], ["Sb", "6c", 0, 0, 0.4254], ["Te", "6c", 0, 0, 0.1317], ["Te", "6c", 0, 0, 0.2884]], "relaxed_in": "r²SCAN+rVV10", "starting_structure": "a calculated one from the Materials Project"}, "values": {"net_doping_per_cm3": [1e+18, 1e+19, 1e+20, 1e+21], "seebeck_coefficient_microvolt_per_K": {"300 K": [-229, -120, -47, null], "600 K": [-5, -196, -112, null], "900 K": [70, -52, -183, -132]}, "seebeck_coefficient_with_scattering_by_density_of_states_microvolt_per_K": {"300 K": [-125, -11, -20, null], "600 K": [-27, -64, -17, null], "900 K": [-11, -33, -29, -12]}, "seebeck_coefficient_by_axis_microvolt_per_K": {"a": {"300 K": [-230, -120, -46, null], "600 K": [-38, -199, -107, null], "900 K": [35, -78, -172, -122]}, "c": {"300 K": [-220, -120, -63, null], "600 K": [281, -153, -186, null], "900 K": [267, 138, -290, -173]}}, "conductivity_over_relaxation_time_1e18_per_ohm_m_s": {"300 K": [0.26, 1.7, 8.8, null], "600 K": [0.56, 1.4, 8.2, null], "900 K": [2.1, 2.2, 7.8, 64]}, "conductivity_over_relaxation_time_by_axis_1e18_per_ohm_m_s": {"a": {"300 K": [0.37, 2.4, 13, null], "600 K": [0.75, 1.9, 12, null], "900 K": [2.7, 2.9, 11, 76]}, "c": {"300 K": [0.038, 0.25, 1.3, null], "600 K": [0.17, 0.22, 1.5, null], "900 K": [0.97, 0.8, 2.1, 39]}}, "undoped_seebeck_coefficient_microvolt_per_K": {"300 K": 7, "600 K": 81, "900 K": 84}, "undoped_seebeck_coefficient_with_scattering_by_density_of_states_microvolt_per_K": {"300 K": 43, "600 K": 1, "900 K": -8}, "undoped_seebeck_coefficient_by_axis_microvolt_per_K": {"a": {"300 K": -7, "600 K": 45, "900 K": 49}, "c": {"300 K": 184, "600 K": 348, "900 K": 278}}, "undoped_conductivity_over_relaxation_time_1e18_per_ohm_m_s": {"300 K": 0.042, "600 K": 0.55, "900 K": 2.1}, "undoped_conductivity_over_relaxation_time_by_axis_1e18_per_ohm_m_s": {"a": {"300 K": 0.058, "600 K": 0.73, "900 K": 2.7}, "c": {"300 K": 0.0096, "600 K": 0.2, "900 K": 1.0}}, "undoped_carriers_of_each_sign_per_cm3": {"300 K": 7.2e+16, "600 K": 1.8e+18, "900 K": 9.7e+18}, "fermi_level_above_the_conduction_band_bottom_eV": {"300 K": [0.01, 0.1, 0.24, null], "600 K": [-0.04, 0.05, 0.22, null], "900 K": [-0.03, 0.0, 0.18, 0.49]}, "conductivity_mass_in_electron_masses": {"300 K": [0.11, 0.17, 0.32, null], "600 K": [0.19, 0.22, 0.34, null], "900 K": [0.28, 0.29, 0.37, 0.44]}, "seebeck_mass_in_electron_masses": {"300 K": [0.13, 0.21, 0.34, null], "600 K": [0.24, 0.28, 0.44, null], "900 K": [0.42, 0.43, 0.64, 1.7]}, "highest_power_factor_over_relaxation_time_1e10_W_per_m_K2_s": {"300 K": 19, "600 K": 67, "900 K": 110}, "doping_at_that_power_factor_per_cm3": {"300 K": 7e+20, "600 K": 8e+20, "900 K": 1e+21}, "seebeck_coefficient_at_that_power_factor_microvolt_per_K": {"300 K": -67, "600 K": -112, "900 K": -132}, "with_a_coefficient_of_at_least_100_microvolt_per_K": {"highest_power_factor_over_relaxation_time_1e10_W_per_m_K2_s": {"300 K": 3.0}, "doping_at_that_power_factor_per_cm3": {"300 K": 2e+19}, "seebeck_coefficient_at_that_power_factor_microvolt_per_K": {"300 K": -101}}, "gap_of_these_bands_eV": 0.12}, "ground_state": {"method": "r²SCAN+rVV10", "program": "dft", "energy_above_hull_meV_per_atom": 1, "magnetic_order": "none"}, "notes_on_the_results": {"notes": ["The bands are r²SCAN's, corrected by a fit to HSE06's own levels at 53 k-points. Near the edges the fit misses a point that is left out of it by about 10 meV, on average.", "The bands have a gap of 0.12 eV, against next to no gap or overlap in r²SCAN with spin–orbit coupling. A narrow gap or an overlap can change much with the method, and these results with it. HSE06 was made self-consistent on a thin k-mesh, which can widen a narrow gap by about 0.05 eV.", "Within 0.3 eV of their bottom, the conduction bands have minima at the zone-boundary point k = (0, 0, 1.5) (one valley). Here k is in the reciprocal axes of the conventional cell. Valleys with a barrier of under 15 meV between them count as one.", "The undoped crystal's own electrons and holes change the coefficient by 10 μV/K or more up to 10¹⁹ per cm³ at 600 K and up to 10¹⁹ at 900 K, and the second set's often at heavier doping and lower temperature too. Those values, of which some even have their sign reversed, hang on the gap, and on giving electrons and holes the same relaxation time.", "The undoped values hang on the gap, and the coefficient above all on the assumption that electrons and holes have the same relaxation time. At 900 K the two sets disagree even in its sign, so the bands alone don't settle it. At 300 K they hold only for a perfect crystal, since a real one's defects can outnumber so few carriers.", "A null Seebeck coefficient at one doping is where the Fermi level would lie over 0.5 eV beyond the gap, which wasn't calculated.", "The highest power factor is sought among the dopings of 10¹⁷ to 10²¹ per cm³ that give the coefficient the carriers' own sign, and leave the Fermi level within 0.5 eV of the gap. At 300, 600 and 900 K it is still rising at one of those limits. At 300 K its coefficient is under 100 μV/K in size, so the carriers' own conduction of heat would leave a poor thermoelectric."]}, "run_times": {"this_property": ["r²SCAN single point, 2 runs (7 atoms): 8 s (49 k-points) and 12 s (196 k-points) on 4 vCPUs (Intel Xeon).", "r²SCAN single point with band energies, 2 runs (7 atoms, 98 k-points): 5 s (bands at 54 k-points) and 11 s (bands at 90 k-points) on 16 vCPUs.", "r²SCAN single point with band energies (7 atoms, 98 k-points, bands at 29 k-points): 6 s on 4 vCPUs (Intel Xeon 6975P-C).", "r²SCAN+SOC single point with band energies, 7 runs (7 atoms, 100 k-points): from 13 s (bands at 14 k-points) to 28 s (bands at 79 k-points) on 16 vCPUs (AMD EPYC), summing to 2.4 min.", "r²SCAN+SOC single point with band energies (7 atoms, 100 k-points, bands at 4 k-points): 20 s on 4 vCPUs (AMD EPYC).", "Gaussian-process model of a hybrid's correction to the bands, 4 runs: 1 to 2 s each on 4 vCPUs (AMD EPYC), summing to 7 s.", "HSE06+SOC single point with band energies, 3 runs (7 atoms, 16 k-points, light settings): from 99 s (bands at 15 k-points) to 1.8 min (bands at 19 k-points) on 16 vCPUs (AMD EPYC), summing to 5.3 min.", "BoltzTraP2, band interpolation and Boltzmann transport (7 atoms, 7 bands, 338 irreducible k-points): 10 s on 4 vCPUs (AMD EPYC).", "BoltzTraP2, band interpolation and search for valleys (7 atoms, 7 bands, 338 irreducible k-points): 8 s on 4 vCPUs (AMD EPYC).", "Together these used 2.2 vCPU-hours."]}}